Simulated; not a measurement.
{"series": "N(CH3)3*, on the clean faces of conductors", "what_changes": "the face", "about": "These values are gathered from the members' own records, and the series may have further members that aren't given here. A pair of members is compared in the methods that have both. The methods disagree on it if two put it in opposite orders, each by more than any stated margin, and it's otherwise too close to tell if one is within that margin. Signs are counted likewise. A percentage is null where the mean size is within the margin. Agreement between methods doesn't show that they're right.", "quantities": [{"quantity": "the energy of N(CH3)3(g) → N(CH3)3*, in eV", "methods_and_checks": ["Plane-wave PAW DFT. rev-vdW-DF2 made the structures and vibrations, from starts that learned potentials proposed, and r²SCAN+rVV10, optB88-vdW and RPBE are single points on those structures. optB88-vdW is close kin to rev-vdW-DF2, so their agreement shows little, and RPBE has no dispersion, so it binds large fragments too weakly. A star marks what is adsorbed. Each fragment is alone in its cell on a clean face, where a film that grows is crowded and rough. Energies are electronic, with no zero-point energy unless they say so. Against 9 binding energies of H, O and small molecules on Ru, Rh and Ir, derived from measurements, the mean absolute error was 0.33 eV (29% of the mean size) in rev-vdW-DF2, 0.49 (43%) in r²SCAN+rVV10, 0.33 (29%) in optB88-vdW and 0.29 (25%) in RPBE. In rev-vdW-DF2, all of them were too strong. RPBE's error is mostly that of NH₃ and two alkanes, which it binds too weakly or not at all. In rev-vdW-DF2, 7 differences between them of over 0.2 eV (0.61 on average) were 25% off, and 100% had the right sign. So rev-vdW-DF2 missed our pass mark (0.2 eV and 25%, with differences under 50% off and 85% right in sign). Trends between faces are barely tested. No measured case had a halogen, a precursor or a large ligand, or was on Mo or a compound."], "members": [{"member": "Al₃Sc(111)", "rev-vdW-DF2": -1.02, "r²SCAN+rVV10": -1.1, "optB88-vdW": -1.09, "RPBE": -0.22}, {"member": "Al₃Ta(110)", "rev-vdW-DF2": -1.08, "r²SCAN+rVV10": -1.17, "optB88-vdW": -1.14, "RPBE": -0.29}, {"member": "Al₃Ti(110)", "rev-vdW-DF2": -1.04, "r²SCAN+rVV10": -1.13, "optB88-vdW": -1.1, "RPBE": -0.27}, {"member": "Co(0001)", "rev-vdW-DF2": -1.01, "r²SCAN+rVV10": -1.21, "optB88-vdW": -1.09, "RPBE": 0.08}, {"member": "CoAl(110)", "rev-vdW-DF2": -0.93, "r²SCAN+rVV10": -0.97, "optB88-vdW": -1.02, "RPBE": -0.07}, {"member": "Cu(111)", "rev-vdW-DF2": -0.82, "r²SCAN+rVV10": -1.06, "optB88-vdW": -0.92, "RPBE": 0.18}, {"member": "D0₂₃-ZrAl₃(110)", "rev-vdW-DF2": -1.15, "r²SCAN+rVV10": -1.26, "optB88-vdW": -1.2, "RPBE": -0.39}, {"member": "Ir(111)", "rev-vdW-DF2": -1.42, "r²SCAN+rVV10": -1.71, "optB88-vdW": -1.47, "RPBE": -0.16}, {"member": "Mo(110)", "rev-vdW-DF2": -1.18, "r²SCAN+rVV10": -1.34, "optB88-vdW": -1.24, "RPBE": -0.13}, {"member": "Ni(111)", "rev-vdW-DF2": -1.11, "r²SCAN+rVV10": -1.29, "optB88-vdW": -1.2, "RPBE": 0.0}, {"member": "NiAl(100)", "rev-vdW-DF2": -1.19, "r²SCAN+rVV10": -1.28, "optB88-vdW": -1.25, "RPBE": -0.35}, {"member": "NiAl(110)", "rev-vdW-DF2": -1.01, "r²SCAN+rVV10": -1.1, "optB88-vdW": -1.09, "RPBE": -0.15}, {"member": "Ni₂Al₃(10-11)", "rev-vdW-DF2": -1.11, "r²SCAN+rVV10": -1.2, "optB88-vdW": -1.15, "RPBE": -0.3}, {"member": "Pt(111)", "rev-vdW-DF2": -1.42, "r²SCAN+rVV10": -1.71, "optB88-vdW": -1.48, "RPBE": -0.16}, {"member": "Rh(111)", "rev-vdW-DF2": -1.33, "r²SCAN+rVV10": -1.6, "optB88-vdW": -1.4, "RPBE": -0.1}, {"member": "RhAl(110)", "rev-vdW-DF2": -1.03, "r²SCAN+rVV10": -1.13, "optB88-vdW": -1.12, "RPBE": -0.12}, {"member": "Ru(0001)", "rev-vdW-DF2": -1.3, "r²SCAN+rVV10": -1.56, "optB88-vdW": -1.35, "RPBE": -0.08}, {"member": "RuAl(100)", "rev-vdW-DF2": -0.99, "r²SCAN+rVV10": -1.07, "optB88-vdW": -1.05, "RPBE": -0.17}, {"member": "RuAl(110)", "rev-vdW-DF2": -1.11, "r²SCAN+rVV10": -1.25, "optB88-vdW": -1.16, "RPBE": -0.13}, {"member": "W(110)", "rev-vdW-DF2": -1.23, "r²SCAN+rVV10": -1.43, "optB88-vdW": -1.28, "RPBE": -0.17}, {"member": "γ-TiAl(110)", "rev-vdW-DF2": -1.06, "r²SCAN+rVV10": -1.15, "optB88-vdW": -1.12, "RPBE": -0.32}, {"member": "δ-Ni₂Si(100)", "rev-vdW-DF2": -1.51, "r²SCAN+rVV10": -1.7, "optB88-vdW": -1.57, "RPBE": -0.58}, {"member": "η₂-CuAl(001)", "rev-vdW-DF2": -1.25, "r²SCAN+rVV10": -1.38, "optB88-vdW": -1.31, "RPBE": -0.41}, {"member": "θ-CuAl₂(001)", "rev-vdW-DF2": -0.98, "r²SCAN+rVV10": -1.06, "optB88-vdW": -1.04, "RPBE": -0.21}, {"member": "θ-CuAl₂(101)", "rev-vdW-DF2": -1.04, "r²SCAN+rVV10": -1.25, "optB88-vdW": -1.1, "RPBE": -0.23}], "agreement": {"margin": 0.05, "all methods but RPBE": {"on_each_member's_sign": {"agree": 25, "disagree": 0}, "on_each_pair's_order": {"agree": 216, "disagree": 1, "too_close_to_tell": 83}}, "all methods": {"on_each_member's_sign": {"agree": 22, "disagree": 2, "too_close_to_tell": 1}, "on_each_pair's_order": {"agree": 110, "disagree": 88, "too_close_to_tell": 102}}, "r²SCAN+rVV10 against rev-vdW-DF2": {"on_each_member's_sign": {"agree": 25, "disagree": 0}, "on_each_pair's_order": {"agree": 222, "disagree": 1, "too_close_to_tell": 77}, "mean_difference": -0.152, "mean_absolute_difference_as_percent_of_the_mean_size": 13.4, "mean_absolute_difference_in_changes_between_members_as_percent_of_their_mean_size": 45.7}, "optB88-vdW against rev-vdW-DF2": {"on_each_member's_sign": {"agree": 25, "disagree": 0}, "on_each_pair's_order": {"agree": 232, "disagree": 0, "too_close_to_tell": 68}, "mean_difference": -0.0648, "mean_absolute_difference_as_percent_of_the_mean_size": 5.7, "mean_absolute_difference_in_changes_between_members_as_percent_of_their_mean_size": 8.8}, "RPBE against rev-vdW-DF2": {"on_each_member's_sign": {"agree": 22, "disagree": 2, "too_close_to_tell": 1}, "on_each_pair's_order": {"agree": 132, "disagree": 68, "too_close_to_tell": 100}, "mean_difference": 0.943, "mean_absolute_difference_as_percent_of_the_mean_size": 83.2, "mean_absolute_difference_in_changes_between_members_as_percent_of_their_mean_size": 103.0}}}]}